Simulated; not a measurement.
{"material": "amorphous Si₆₂Y₃₈ oxynitride with 37% N", "family": "silicate glasses and oxynitrides", "design": {"base": "Si", "second": "Y", "second_percent": 38, "third": null, "third_percent": 0, "fourth": null, "fourth_percent": 0, "nitrogen": 37}, "nominal_atomic_percent": {"N": 22.36, "O": 38.07, "Si": 24.53, "Y": 15.04}, "method": "One cell of this glass, which learned potentials quenched from the melt and DFT then relaxed. One cell's values scatter about the glass's. Springs kept the hot anions from pairing. So fast a quench leaves more disorder than a real glass has, and the composition may really crystallise or unmix. VASP then calculated the cells in r²SCAN+rVV10 at one k-point, without spin. A cell counts as relaxed if no force is over 0.15 eV/Å. A learned potential proposes how the ions follow a strain or a field, and directions in which it slides are pinned. That can leave one cell's modulus a fifth too high. The moduli are Voigt's averages, an upper bound. Neighbours are counted within 1.32 times the cation's usual distance to its three nearest anions, and their means are over the cations. The mean bond length averages each kind of bond's median. The formation energy is from the elements' crystals and molecules, whose runs had their own cutoff and k-meshes, with no correction. The electrons' responses are plain r²SCAN's. The spectrum is of independent electrons on a finer mesh, with the empty bands raised by HSE06's shift. Tauc's line is fitted where α is 30,000 to 200,000 per cm, and no gap is given where it ends well below the cells' lowest transitions. The index is at 633 nm, from ε∞ in a finite field, with that spectrum's dispersion.", "check_against_measurements": {"summary": "Against measurements on dense films and bulk glasses of oxides and oxynitrides, this method's mean error, and its root-mean-square error in a change, were: density 1% low and 5% (45 cases); Young's modulus 18% low and 21% (29 cases); index 1% high and 3% (34 cases); dielectric constant κ 3% low and 37% (76 cases); Tauc gap 13% low and 23% (31 cases, and 1 with no value). Over amorphous materials of all sorts, they were 1% high and 2% for 50 bond lengths, and 1% high and 13% for 53 coordination numbers. No formation energy or thermal conductivity was compared.", "properties": {"density": {"bar": "met", "least_change_taken_as_resolved": "12%"}, "Young's modulus": {"bar": "missed, with an error in a change of 21% (23% among films), against a bar of 11% and 64% for predicting no change", "least_change_taken_as_resolved": "26%"}, "refractive index": {"bar": "missed, with an error in a change of 4.1% among films, against a bar of 3.5% and 19% for predicting no change", "least_change_taken_as_resolved": "7%"}, "dielectric constant κ": {"bar": "missed, with an error in a change of 37% (45% among films), against a bar of 15% and 90% for predicting no change", "least_change_taken_as_resolved": "45%"}, "Tauc gap": {"bar": "missed, with an error in a change of 23%, against a bar of 9% and 39% for predicting no change", "least_change_taken_as_resolved": "26%"}, "mean bond length": {"bar": "missed, with an error in a change of 2.7% among films, against a bar of 2% and 22% for predicting no change", "least_change_taken_as_resolved": "4%"}, "mean coordination number": {"bar": "missed, with an error in a change of 13% (15% among films), against a bar of 10% and 69% for predicting no change", "least_change_taken_as_resolved": "17%"}}}, "atoms_in_the_cell": {"N": 23, "O": 40, "Si": 26, "Y": 15}, "density_g_per_cm3": 3.696, "youngs_modulus_gpa": 109.692, "mean_coordination": 5.024, "mean_bond_length_angstrom": 2.031, "formation_energy_ev_per_atom": -2.575, "static_dielectric_constant": 11.375, "refractive_index": 1.876, "tauc_gap_ev": 4.648, "bulk_modulus_gpa": 99.989, "shear_modulus_gpa": 41.64, "electronic_dielectric_constant": 3.427, "hse06_gap_between_levels_at_gamma_ev": 4.338, "failures": [], "structure_from_the_learned_potential": {"cubic_cell_side_angstrom": 11.099, "positions_angstrom": {"N": [[10.346, 8.835, 5.792], [2.339, 9.566, 1.94], [8.521, 10.6, 2.761], [8.323, 4.094, 3.283], [2.603, 5.196, 5.198], [9.74, 0.498, 5.374], [0.075, 5.555, 6.861], [3.883, 7.341, 3.244], [6.206, 8.855, 2.768], [0.199, 11.077, 2.871], [9.868, 6.579, 1.336], [0.254, 8.241, 3.172], [10.544, 6.331, 4.447], [1.773, 7.657, 5.666], [6.787, 1.626, 2.362], [3.854, 8.179, 8.121], [4.449, 8.514, 0.683], [3.923, 0.14, 8.175], [8.603, 7.931, 3.389], [9.752, 6.329, 9.369], [5.941, 6.249, 1.523], [2.666, 1.438, 1.607], [4.028, 3.881, 1.342]], "O": [[2.485, 6.058, 7.653], [9.707, 1.901, 3.105], [6.815, 3.856, 0.883], [1.592, 3.695, 0.66], [8.547, 0.8, 0.309], [6.105, 6.731, 4.429], [10.983, 1.074, 10.63], [2.146, 6.802, 1.362], [8.512, 5.527, 6.011], [10.929, 10.786, 7.737], [5.246, 9.515, 6.476], [8.029, 8.05, 7.85], [11.05, 9.335, 0.743], [8.812, 1.434, 9.04], [5.512, 1.033, 10.123], [4.622, 10.947, 1.867], [6.932, 0.419, 7.132], [7.359, 9.717, 5.083], [2.692, 2.912, 3.997], [4.892, 3.692, 8.479], [3.04, 10.828, 10.69], [7.708, 7.54, 10.521], [4.766, 3.322, 5.328], [3.402, 6.173, 9.896], [9.514, 3.258, 0.027], [6.828, 10.289, 0.724], [5.814, 3.927, 3.079], [6.724, 5.355, 9.341], [1.39, 7.94, 9.479], [5.427, 0.659, 5.049], [5.646, 5.716, 6.874], [0.102, 3.931, 2.843], [0.763, 4.834, 9.398], [2.789, 2.965, 6.885], [10.068, 3.604, 5.227], [6.971, 3.45, 7.1], [9.749, 3.788, 8.127], [9.434, 9.166, 9.768], [3.196, 2.246, 10.139], [5.827, 9.416, 9.134]], "Si": [[3.07, 10.937, 1.254], [9.839, 3.477, 3.577], [0.659, 9.595, 2.244], [9.531, 1.807, 10.452], [10.06, 5.223, 5.64], [10.024, 7.081, 2.958], [8.773, 7.718, 9.213], [5.562, 7.207, 2.911], [0.346, 7.923, 4.856], [5.467, 9.588, 1.447], [6.265, 10.664, 5.881], [7.633, 0.441, 1.617], [3.97, 0.753, 9.755], [7.221, 3.224, 2.391], [7.675, 9.287, 3.496], [5.47, 4.663, 1.537], [10.421, 10.39, 6.295], [2.717, 7.236, 8.831], [3.114, 3.605, 5.418], [2.965, 2.817, 0.63], [1.594, 6.088, 6.256], [6.13, 4.645, 8.02], [3.182, 8.011, 1.813], [4.6, 9.659, 8.048], [9.873, 0.338, 3.666], [10.572, 5.13, 8.442]], "Y": [[0.423, 10.062, 9.728], [4.101, 7.264, 5.684], [8.942, 8.68, 0.922], [7.22, 11.0, 9.508], [2.782, 4.131, 8.854], [0.587, 6.391, 10.983], [8.387, 7.698, 5.792], [5.007, 1.962, 7.074], [5.432, 7.318, 10.091], [6.64, 4.695, 5.068], [0.403, 1.992, 1.611], [2.217, 4.983, 2.833], [8.337, 5.284, 11.075], [4.559, 1.872, 3.249], [8.9, 2.232, 7.016]]}}, "structure_relaxed_by_dft": {"cubic_cell_side_angstrom": 11.078, "positions_angstrom": {"N": [[10.306, 8.807, 5.791], [2.349, 9.545, 1.953], [8.521, 10.575, 2.749], [8.307, 4.1, 3.261], [2.595, 5.178, 5.194], [9.722, 0.498, 5.357], [0.069, 5.552, 6.847], [3.891, 7.297, 3.234], [6.186, 8.85, 2.773], [0.216, 11.071, 2.865], [9.848, 6.566, 1.323], [0.24, 8.23, 3.167], [10.525, 6.315, 4.436], [1.776, 7.647, 5.647], [6.77, 1.612, 2.368], [3.826, 8.165, 8.095], [4.447, 8.493, 0.682], [3.913, 0.138, 8.156], [8.574, 7.903, 3.369], [9.734, 6.34, 9.347], [5.985, 6.231, 1.543], [2.666, 1.441, 1.594], [4.014, 3.917, 1.303]], "O": [[2.478, 6.04, 7.641], [9.684, 1.905, 3.087], [6.802, 3.83, 0.864], [1.589, 3.697, 0.64], [8.552, 0.798, 0.314], [6.119, 6.74, 4.452], [10.98, 1.078, 10.596], [2.139, 6.796, 1.364], [8.483, 5.507, 6.002], [10.894, 10.776, 7.728], [5.234, 9.477, 6.461], [7.992, 8.058, 7.833], [11.042, 9.334, 0.74], [8.788, 1.445, 9.028], [5.519, 1.013, 10.103], [4.622, 10.93, 1.863], [6.919, 0.403, 7.12], [7.347, 9.701, 5.069], [2.68, 2.902, 3.98], [4.874, 3.696, 8.471], [3.033, 10.795, 10.67], [7.695, 7.545, 10.505], [4.753, 3.308, 5.323], [3.39, 6.161, 9.886], [9.513, 3.253, 0.054], [6.828, 10.266, 0.721], [5.793, 3.907, 3.064], [6.72, 5.356, 9.329], [1.377, 7.922, 9.467], [5.394, 0.645, 5.041], [5.634, 5.716, 6.868], [0.111, 3.933, 2.833], [0.747, 4.812, 9.376], [2.772, 2.944, 6.879], [10.045, 3.593, 5.209], [6.953, 3.445, 7.093], [9.696, 3.802, 8.11], [9.409, 9.177, 9.745], [3.203, 2.232, 10.115], [5.805, 9.392, 9.119]], "Si": [[3.066, 10.916, 1.254], [9.82, 3.477, 3.56], [0.668, 9.581, 2.246], [9.521, 1.808, 10.434], [10.035, 5.21, 5.633], [9.998, 7.063, 2.948], [8.753, 7.723, 9.192], [5.575, 7.194, 2.918], [0.337, 7.908, 4.852], [5.464, 9.57, 1.44], [6.248, 10.634, 5.868], [7.63, 0.439, 1.614], [3.972, 0.738, 9.737], [7.211, 3.207, 2.379], [7.665, 9.268, 3.483], [5.467, 4.657, 1.527], [10.386, 10.365, 6.287], [2.702, 7.218, 8.817], [3.098, 3.585, 5.409], [2.969, 2.82, 0.622], [1.592, 6.08, 6.243], [6.121, 4.636, 8.012], [3.189, 7.991, 1.815], [4.581, 9.64, 8.032], [9.866, 0.342, 3.654], [10.537, 5.133, 8.424]], "Y": [[0.437, 10.049, 9.715], [4.116, 7.258, 5.708], [8.94, 8.679, 0.914], [7.237, 10.944, 9.484], [2.76, 4.106, 8.844], [0.597, 6.35, 10.969], [8.319, 7.665, 5.78], [4.998, 1.959, 7.075], [5.422, 7.297, 10.063], [6.615, 4.679, 5.056], [0.398, 2.01, 1.591], [2.214, 4.994, 2.837], [8.317, 5.289, 0.007], [4.549, 1.849, 3.251], [8.897, 2.219, 7.0]]}}, "run_times": ["melt and quench on the learned potential PET-MAD-S 1.6 (with VASP's single points, to correct its pressure), 6 runs (96 to 104 atoms): 4,412 to 11,951 s each on 4 vCPUs (AMD EPYC).", "r²SCAN+rVV10 relaxation in VASP, 6 runs (96 to 104 atoms): 299 to 509 s each on 16 vCPUs (AMD EPYC).", "r²SCAN response to a field in VASP, 4 runs (96 to 104 atoms): 682 to 3,179 s each on 16 vCPUs (AMD EPYC, Intel Xeon).", "r²SCAN+rVV10 force constants in VASP, 4 runs (96 to 104 atoms): 408 to 770 s each on 16 vCPUs (AMD EPYC, Intel Xeon).", "r²SCAN+rVV10 elastic constants in VASP, 6 runs (96 to 104 atoms): 674 to 1,360 s each on 16 vCPUs (AMD EPYC).", "HSE06 levels in VASP, 4 runs (96 to 104 atoms): 152 to 299 s each on 16 vCPUs (AMD EPYC).", "r²SCAN optical spectrum in VASP, 4 runs (96 to 104 atoms): 585 to 991 s each on 16 vCPUs (AMD EPYC)."]}